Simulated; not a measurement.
{"formula": "Cu6ZnGa", "space_group": "P-6m2", "property": "electron–phonon coupling and superconductivity", "method": {"name": "Harmonic phonons and their coupling to the electrons by linear response in r²SCAN, without spin–orbit coupling, and then the isotropic Eliashberg equations, with an assumed μ* of 0.13, the conventional value (arXiv:cond-mat/9604124), which we take at the phonons' root mean square energy", "program": "dft", "known_error": "In our tests on 39 superconductors it gave 0.3 to 5.5 times the measured transition temperature, and typically 1.3 times, on 20 its λ was typically 1.5 times the value inferred from experiment, and a few metals that hardly superconduct, or don't, got transitions of up to 12 K."}, "notes": ["The mesh of phonons stands for a supercell 13 Å wide. The electrons' smearing of 0.4 eV, with which the phonons were calculated, can hide a weak charge-density wave. For the sums over the Fermi surface, the phonons and their coupling were interpolated onto a much denser mesh.", "A transition temperature of zero means that none was found down to 0.1 K."], "caution": "Some of these results are doubtful; see the notes after them.", "structure": {"cell": {"a": 5.139, "c": 4.198}, "sites": [["Cu", "3j", 0.5014, 0.4986, 0], ["Cu", "3k", 0.832, 0.168, 0.5], ["Zn", "1a", 0, 0, 0], ["Ga", "1d", "1/3", "2/3", 0.5]], "relaxed_in": "r²SCAN", "starting_structure": "a calculated one from the Open Quantum Materials Database"}, "values": {"electron_phonon_coupling_lambda": 0.24, "lambda_by_the_element_that_moves": {"Cu": 0.18, "Zn": 0.03, "Ga": 0.03}, "three_lowest_branches_share_of_lambda_percent": 24, "most_strongly_coupled_share_of_the_zone_that_gives_half_of_lambda_percent": 43, "superconducting_temperature_K": 0.0, "superconducting_temperature_at_other_mu_star_K": {"0.10": 0, "0.16": 0}, "superconducting_temperature_anisotropic_K": 0.0, "sommerfeld_coefficient_with_phonon_enhancement_mJ_per_K2_per_mol_of_formula_units": 6.4, "states_of_both_spins_at_fermi_level_per_eV_per_atom": 0.27, "plasma_energy_eV": 7.8, "root_mean_square_fermi_speed_1e6_m_per_s": 1.01, "coupling_weighted_logarithmic_mean_phonon_energy_meV": 16, "coupling_weighted_root_mean_square_phonon_energy_meV": 18, "lambda_times_mean_square_phonon_energy_meV2": 78, "phonon_energy_below_which_half_of_lambda_lies_meV": 16, "highest_phonon_energy_meV": 31}, "ground_state": {"method": "r²SCAN", "program": "dft", "energy_above_hull_meV_per_atom": 0, "magnetic_order": "none"}, "notes_on_the_results": {"notes": ["With an eighth of the points on the mesh for the Fermi surface, λ comes out within 1%. The full mesh's density of states is within 3% of the converged one. The phonons' own mesh wasn't refined. The phonons were calculated directly at none of the wavevectors that would double the primitive cell, so an instability there could be missed."]}, "run_times": {"this_property": ["r²SCAN single point, 2 runs (8 atoms): 10 s (150 k-points) and 24 s (1,200 k-points) on 4 vCPUs (Intel Xeon).", "r²SCAN relaxation (8 atoms, 576 k-points, 3 steps): 11 s on 4 vCPUs (Intel Xeon).", "r²SCAN DFPT electron–phonon coupling with its ground state, Boltzmann resistivity and Eliashberg equations (8 atoms, 9×9×9 k-mesh, 3×3×3 q-mesh, 20×20×20 fine k- and q-mesh): 10 min on 60 vCPUs (Intel Xeon).", "Together these used 10 vCPU-hours."]}}